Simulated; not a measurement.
{"material": "amorphous SiO₂/largely crystalline HfO₂ with an oxide layer of 50% B and 50% Sc, at 10.9×10¹⁴ cations/cm²", "family": "thinner and thicker dipole layers between amorphous silica and largely crystalline hafnia", "design": {"dopant": "Sc", "codopant": "B", "share": 50, "cations": 12}, "added_cations_1e14_per_cm2": {"B": 5.44, "Sc": 5.44}, "method": "Learned potentials made this structure. NEP89 quenched the two films, and PET-MAD relaxed them, and then, with every mass set to 25 u, melted the middle of the stack at 5000 K, held it at 3200 K for 4.5 ps, cooled it to 1400 K in 9 ps and then to 100 K, and relaxed it. r²SCAN at 500 eV (PAW, Γ point, dipole correction) then relaxed it for up to 12 steps, towards 0.12 eV/Å. Atoms tagged 0 stayed where the potentials put them, and those tagged 2 moved as one body. The undoped stacks' and crystalline oxides' values were calculated beforehand in the DFT code, with the same PAW files. A threshold shift is the vacuum step of a blank, which is the same stack with a layer of HfO₂, less this stack's. The blank's layer has as many cations as this one. What HSE06 adds to the blank is taken from a blank with eight. No cell was tested for whether bonds still join the silica to the hafnia.", "check_against_measurements": "At this dose the method failed its check. With La, Al and Y, mean shifts from the blank were 0.37 V off, where predicting no shift gives 0.29, though the three came out in the measured order. From the stack with no layer, which wasn't the check's zero, they were 0.20 V off. The measured values were interpolated or scaled from other doses, and the other elements and quantities are unchecked at this one. No measured shift was compared for B. Measured with Sc alone, in other stacks: −0.05 V for a whole film of its oxide, with fixed charge taken out (Adachi et al., ECS Transactions 11(4), 157, 2007).", "limits": "There is no silicon channel, gate metal or fixed charge, and the layer was put at the interface by hand. The potentials have no explicit long-range electrostatics. PET-MAD's energies favour large dipoles more than r²SCAN's do, so it probably exaggerates differences between layers. The slab's free faces can set its gap. The melt's height is fixed by an assumed volume for each oxide, which the added thickness mostly repeats.", "note": "This is one small glass. Its step scatters from glass to glass by 0.6 to 1.2 V, depending on the layer, so only the mean of many is a prediction. A state's shares are as the DFT code divides it among the atoms, and another division would give other shares.", "zero_of_the_shifts": "The blank only adds HfO₂ to HfO₂, which should shift nothing, yet its vacuum step lies 0.41 ± 0.05 V from that of the stack with no layer, for an unknown cause. So the zero of these shifts is unsure by about that much, and those from the blank were mostly more negative than the measured ones. This layer's mean shift is negative from the blank and positive from the stack with no layer, so the calculation doesn't show which way it moves a threshold.", "threshold_shift_of_all_cells_V": {"mean": -0.246, "standard_error": 0.081, "cells": 127, "mean_from_the_stack_with_no_layer": 0.161}, "r2SCAN": {"vacuum_step_hafnia_less_silica_eV": -1.509, "slab_gap_eV": 4.17, "highest_filled_state_shares": {"O": 0.94, "Si": 0.01, "Hf": 0.01, "B": 0.02, "Sc": 0.02}, "lowest_empty_state_shares": {"O": 0.39, "Si": 0.0, "Hf": 0.6, "B": 0.0, "Sc": 0.0}, "threshold_shift_V": 0.397, "largest_force_left_eV_per_angstrom": 0.1, "dopants": {"B": {"effective_coordination_number": 2.94, "oxygen_bond_angstrom": 1.373, "share_of_its_oxygens_on_Si": 0.06, "share_of_its_oxygens_on_Hf": 0.69}, "Sc": {"effective_coordination_number": 4.3, "oxygen_bond_angstrom": 2.032, "share_of_its_oxygens_on_Si": 0.5, "share_of_its_oxygens_on_Hf": 0.46}}, "Si_O_Si_bridges": 41, "oxygens_on_one_Si": 14, "O_O_bonds": 0}, "structure_from_the_learned_potentials": {"cell_angstrom": [10.5, 10.5, 30.0], "elements": "O O O Si O Si Si Si O O O O O O Si O Si Si O O O O O O Si O Si O O Si Si Si O Si O O O Si Si O O O O O O O O Si O O O Si O Si O O O O O O Si O Si O Si O Si O Si O Si O O O O O O O Hf O O O O O O Hf Hf Hf O Hf O Hf O O Hf O O O O O O O O O O Hf O O Hf O O O O Hf O Hf Hf O O O O Hf O Hf O O Hf O O O Hf Hf O O Hf Hf Hf Hf O Hf Hf O O Hf O B Sc O O O O B O O B O Sc O Sc O O O O O B Sc O B Sc O B O Sc O", "tags": "101000111111111001111000110001010101111100111011101011100000001001110000112112112122122211111222121211211222112211112222212112211111212222212221111111111111111111111111111111", "positions_angstrom": [[4.415, 5.872, 10.53], [4.009, 0.845, 5.867], [1.44, 2.616, 12.361], [4.506, 9.771, 5.982], [3.148, 3.468, 6.334], [2.521, 4.906, 6.931], [3.171, 5.047, 9.901], [8.962, 1.937, 9.906], [6.514, 6.915, 11.553], [9.483, 5.779, 10.575], [9.92, 4.406, 14.533], [0.854, 0.03, 12.09], [0.584, 7.83, 10.368], [10.392, 9.739, 14.545], [5.466, 3.051, 13.501], [4.399, 2.02, 8.227], [7.486, 9.611, 6.173], [3.858, 2.034, 9.83], [4.246, 2.05, 13.782], [5.196, 1.621, 10.68], [7.835, 0.883, 10.401], [7.993, 0.663, 6.032], [10.472, 0.589, 6.417], [8.596, 8.468, 5.759], [6.339, 0.531, 10.823], [7.009, 5.318, 9.582], [9.773, 7.464, 6.315], [3.448, 8.718, 5.271], [9.188, 4.302, 8.444], [9.381, 3.59, 15.941], [3.411, 1.947, 6.93], [8.504, 4.742, 9.822], [0.634, 7.739, 5.426], [1.262, 1.424, 11.313], [2.069, 1.305, 7.588], [6.635, 10.349, 12.307], [6.795, 2.098, 13.564], [10.083, 10.121, 12.999], [0.444, 6.346, 11.058], [8.386, 3.315, 10.556], [2.666, 6.396, 6.223], [0.243, 10.16, 8.812], [8.688, 8.696, 9.821], [2.6, 1.131, 10.361], [0.376, 6.186, 12.678], [9.349, 5.873, 6.242], [5.909, 9.686, 10.007], [7.508, 0.652, 13.555], [2.295, 4.409, 15.102], [8.902, 1.745, 8.31], [3.402, 3.506, 10.24], [9.834, 4.478, 6.956], [1.738, 5.53, 10.475], [10.281, 6.031, 14.211], [10.479, 1.778, 10.37], [1.863, 9.152, 7.111], [10.144, 7.732, 7.892], [6.03, 9.548, 5.4], [9.42, 3.087, 6.151], [0.948, 4.583, 7.105], [9.185, 1.55, 6.71], [3.348, 5.159, 8.288], [5.902, 6.364, 10.123], [7.209, 9.273, 7.736], [2.166, 7.961, 5.997], [7.87, 3.038, 16.028], [10.181, 8.641, 9.252], [2.741, 6.12, 16.753], [1.078, 0.036, 7.472], [4.611, 9.432, 7.58], [5.838, 8.989, 8.534], [5.655, 7.423, 8.923], [5.312, 8.058, 15.143], [7.511, 10.143, 14.787], [1.87, 4.358, 24.677], [6.125, 2.56, 18.77], [2.279, 10.343, 16.957], [4.309, 0.849, 24.727], [1.965, 9.393, 20.682], [0.641, 4.463, 21.066], [1.905, 2.611, 22.72], [6.239, 7.825, 21.03], [1.869, 0.858, 24.673], [7.122, 7.852, 24.678], [3.082, 4.328, 20.732], [5.746, 4.352, 23.204], [0.498, 4.355, 23.201], [8.415, 6.101, 24.301], [3.37, 7.876, 20.754], [7.199, 2.481, 20.586], [4.922, 10.011, 16.549], [2.093, 6.136, 20.544], [3.668, 6.134, 18.987], [4.312, 4.351, 24.728], [5.746, 0.85, 23.205], [9.559, 0.854, 24.729], [3.406, 9.835, 19.005], [1.907, 9.603, 22.719], [0.784, 7.848, 21.099], [9.562, 4.353, 24.727], [8.92, 8.963, 19.871], [5.91, 0.918, 21.125], [9.878, 2.606, 22.911], [8.384, 4.078, 20.205], [0.994, 6.407, 15.246], [8.413, 9.601, 24.303], [9.883, 9.606, 22.914], [4.63, 2.601, 22.914], [7.362, 9.859, 20.617], [8.094, 7.474, 17.351], [7.156, 6.104, 22.718], [9.881, 6.103, 22.908], [4.799, 1.928, 16.592], [6.074, 3.641, 16.564], [6.459, 6.511, 18.908], [10.106, 4.58, 19.153], [8.412, 2.603, 24.304], [4.631, 9.6, 22.911], [7.158, 9.597, 22.72], [7.121, 4.355, 24.674], [1.871, 7.852, 24.671], [3.772, 0.677, 15.142], [1.907, 6.1, 22.715], [9.859, 7.948, 18.567], [1.27, 9.033, 18.74], [4.632, 6.101, 22.911], [0.495, 0.856, 23.204], [8.43, 1.029, 20.408], [0.864, 6.213, 18.955], [5.95, 4.387, 20.99], [4.861, 0.887, 18.337], [1.852, 2.647, 20.496], [9.563, 7.851, 24.724], [1.199, 0.764, 21.009], [0.498, 7.852, 23.199], [5.75, 7.85, 23.204], [3.162, 6.1, 24.3], [3.161, 2.602, 24.302], [4.311, 7.85, 24.728], [7.382, 5.932, 20.62], [3.163, 9.599, 24.302], [7.155, 2.601, 22.721], [7.118, 0.852, 24.674], [4.912, 7.964, 19.379], [3.829, 9.539, 14.026], [7.175, 6.49, 17.644], [4.547, 3.965, 19.513], [5.396, 4.103, 12.292], [4.378, 4.504, 17.527], [6.911, 5.426, 16.891], [9.684, 4.526, 17.211], [3.602, 5.63, 17.661], [10.341, 2.285, 15.793], [9.006, 6.374, 19.653], [5.052, 8.654, 16.377], [3.563, 2.091, 19.407], [5.498, 5.857, 13.165], [5.584, 4.213, 14.706], [8.71, 8.644, 15.486], [6.002, 9.758, 19.095], [4.862, 7.827, 17.409], [1.91, 1.188, 14.891], [9.848, 9.309, 17.001], [9.036, 0.908, 13.028], [4.399, 8.313, 14.09], [1.256, 2.967, 14.264], [4.188, 7.263, 13.261], [2.305, 9.703, 18.119], [0.454, 0.359, 16.085], [9.002, 6.928, 14.524], [2.033, 5.596, 15.671], [0.695, 2.903, 18.98], [7.706, 8.582, 11.428], [9.229, 8.852, 12.502]]}, "structure_after_r2SCAN": {"cell_angstrom": [10.5, 10.5, 30.0], "elements": "O O O Si O Si Si Si O O O O O O Si O Si Si O O O O O O Si O Si O O Si Si Si O Si O O O Si Si O O O O O O O O Si O O O Si O Si O O O O O O Si O Si O Si O Si O Si O Si O O O O O O O Hf O O O O O O Hf Hf Hf O Hf O Hf O O Hf O O O O O O O O O O Hf O O Hf O O O O Hf O Hf Hf O O O O Hf O Hf O O Hf O O O Hf Hf O O Hf Hf Hf Hf O Hf Hf O O Hf O B Sc O O O O B O O B O Sc O Sc O O O O O B Sc O B Sc O B O Sc O", "tags": "101000111111111001111000110001010101111100111011101011100000001001110000112112112122122211111222121211211222112211112222212112211111212222212221111111111111111111111111111111", "positions_angstrom": [[4.456, 5.949, 10.547], [4.009, 0.845, 5.867], [1.537, 2.735, 12.285], [4.506, 9.771, 5.982], [3.148, 3.468, 6.334], [2.521, 4.906, 6.931], [3.247, 5.084, 9.904], [9.038, 1.949, 9.897], [6.547, 7.057, 11.568], [9.587, 5.738, 10.624], [10.229, 4.645, 14.527], [1.013, 0.116, 11.991], [0.646, 7.844, 10.314], [10.635, 9.954, 14.474], [5.774, 3.259, 13.41], [4.399, 2.02, 8.227], [7.486, 9.611, 6.173], [3.966, 2.094, 9.831], [4.564, 2.251, 13.698], [5.33, 1.692, 10.645], [7.959, 0.834, 10.397], [7.993, 0.663, 6.032], [10.472, 0.589, 6.417], [8.596, 8.468, 5.759], [6.435, 0.569, 10.805], [7.09, 5.39, 9.651], [9.773, 7.464, 6.315], [3.448, 8.718, 5.271], [9.188, 4.302, 8.444], [9.714, 3.825, 15.918], [3.411, 1.947, 6.93], [8.565, 4.75, 9.854], [0.634, 7.739, 5.426], [1.365, 1.531, 11.25], [2.069, 1.305, 7.588], [6.747, 10.485, 12.334], [7.1, 2.314, 13.485], [10.261, 10.247, 12.926], [0.54, 6.381, 11.032], [8.414, 3.305, 10.554], [2.666, 6.396, 6.223], [0.243, 10.16, 8.812], [8.712, 8.648, 9.817], [2.704, 1.205, 10.332], [0.574, 6.347, 12.651], [9.349, 5.873, 6.242], [5.961, 9.722, 10.006], [7.722, 0.824, 13.492], [2.64, 4.708, 14.94], [8.902, 1.745, 8.31], [3.556, 3.567, 10.272], [9.834, 4.478, 6.956], [1.808, 5.536, 10.465], [10.56, 6.265, 14.202], [10.584, 1.866, 10.293], [1.863, 9.152, 7.111], [10.144, 7.732, 7.892], [6.03, 9.548, 5.4], [9.42, 3.087, 6.151], [0.948, 4.583, 7.105], [9.185, 1.55, 6.71], [3.348, 5.159, 8.288], [5.956, 6.42, 10.161], [7.209, 9.273, 7.736], [2.166, 7.961, 5.997], [8.205, 3.28, 15.953], [10.201, 8.642, 9.239], [3.162, 6.438, 16.576], [1.078, 0.036, 7.472], [4.611, 9.432, 7.58], [5.838, 8.989, 8.534], [5.655, 7.423, 8.923], [5.583, 8.308, 14.992], [7.785, 10.369, 14.766], [2.437, 4.734, 24.591], [6.586, 2.917, 18.656], [2.659, 10.682, 16.846], [4.876, 1.225, 24.641], [2.483, 9.76, 20.592], [1.172, 4.843, 20.98], [2.472, 2.987, 22.634], [6.757, 8.188, 20.928], [2.436, 1.234, 24.587], [7.689, 8.228, 24.592], [3.609, 4.715, 20.634], [6.314, 4.728, 23.118], [1.066, 4.731, 23.115], [8.982, 6.477, 24.215], [3.887, 8.243, 20.644], [7.695, 2.835, 20.473], [5.288, 10.281, 16.422], [2.581, 6.505, 20.431], [4.08, 6.527, 18.827], [4.879, 4.727, 24.642], [6.313, 1.226, 23.119], [10.127, 1.23, 24.643], [3.848, 10.204, 18.871], [2.474, 9.979, 22.633], [1.312, 8.217, 21.012], [10.13, 4.729, 24.641], [9.402, 9.3, 19.806], [6.426, 1.284, 21.044], [10.445, 2.982, 22.825], [8.906, 4.419, 20.178], [1.307, 6.674, 15.186], [8.98, 9.977, 24.217], [10.45, 9.982, 22.828], [5.197, 2.977, 22.828], [7.846, 10.215, 20.51], [8.516, 7.734, 17.31], [7.724, 6.48, 22.632], [10.448, 6.479, 22.822], [5.152, 2.218, 16.511], [6.429, 3.932, 16.47], [6.902, 6.744, 18.847], [10.597, 4.911, 19.086], [8.979, 2.979, 24.218], [5.199, 9.976, 22.825], [7.725, 9.973, 22.634], [7.688, 4.731, 24.588], [2.438, 8.228, 24.585], [4.054, 0.928, 15.08], [2.475, 6.476, 22.629], [10.321, 8.276, 18.492], [1.709, 9.4, 18.671], [5.199, 6.477, 22.825], [1.063, 1.232, 23.118], [8.908, 1.381, 20.236], [1.333, 6.557, 18.85], [6.46, 4.728, 20.913], [5.31, 1.217, 18.238], [2.382, 3.013, 20.408], [10.13, 8.227, 24.638], [1.724, 1.138, 20.934], [1.066, 8.228, 23.113], [6.317, 8.226, 23.118], [3.73, 6.476, 24.214], [3.729, 2.978, 24.216], [4.879, 8.226, 24.642], [7.887, 6.27, 20.547], [3.73, 9.975, 24.216], [7.722, 2.977, 22.635], [7.686, 1.228, 24.588], [5.429, 8.28, 19.269], [3.978, 9.758, 14.022], [7.582, 6.756, 17.554], [5.053, 4.338, 19.416], [5.647, 4.317, 12.217], [4.75, 4.825, 17.428], [7.269, 5.727, 16.77], [10.016, 4.75, 17.196], [3.996, 5.967, 17.524], [10.681, 2.533, 15.754], [9.488, 6.709, 19.575], [5.459, 8.934, 16.237], [4.07, 2.445, 19.346], [5.559, 6.05, 13.174], [5.885, 4.428, 14.618], [9.024, 8.894, 15.468], [6.466, 10.1, 18.999], [5.45, 8.116, 17.299], [2.2, 1.453, 14.766], [10.232, 9.598, 16.939], [9.229, 1.034, 12.905], [4.535, 8.526, 14.054], [1.537, 3.231, 14.169], [4.216, 7.44, 13.304], [2.722, 10.066, 18.021], [0.797, 0.61, 15.97], [9.294, 7.158, 14.546], [2.394, 5.888, 15.534], [1.246, 3.285, 18.891], [7.813, 8.69, 11.46], [9.38, 8.978, 12.483]]}, "run_times": ["melt and quench of 2 cells with the learned potential PET-MAD, 64 runs (174 atoms): 3,039 to 5,379 s each on 4 vCPUs (AMD EPYC).", "r²SCAN relaxation, 127 runs (174 atoms): 98 to 826 s each on 16 vCPUs (AMD EPYC, Intel Xeon).", "HSE06 single point, 4 runs (174 atoms): 584 to 919 s each on 16 vCPUs (AMD EPYC, Intel Xeon)."]}